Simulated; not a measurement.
{"formula": "ZnFeGaO4", "space_group": "Imma", "property": "electronic permittivity and Born charges", "method": {"name": "HSE06 perturbation theory, with the ions held, on the structure from r²SCAN+U (U = 2.5 eV on Fe), in its magnetic order", "program": "dft", "known_error": "In our tests of HSE06 on 15 magnetic insulators, beside four in which it gave no value or didn't finish, the electronic permittivity was typically 6% from the measured one, and no crystal's mean error was much over 10%, except in two compounds of Eu, whose values were 20 and 51% too high."}, "notes": ["The indices and the reflectance, at normal incidence, hold well below the gap and above the vibrations, and the polarisability is by Clausius and Mossotti's relation. A single permittivity is a mean over directions, and the single index and the reflectance follow from the mean electronic permittivity. The principal indices are listed lowest first, and the birefringence is their spread.", "Tensors have x along a and y in the plane of a and b, and a Born tensor is that of the atom at its site's listed position, with a row for each direction of the field. An element's sites are numbered in the structure's order.", "The structure's stability wasn't tested in HSE06.", "The remaining notes are on the crystal's structure and ground state.", "In our tests on oxides, the gap in r²SCAN with a U missed measured ones by 0.5 eV on average, and was about as often too wide as too narrow.", "r²SCAN+U can choose the wrong magnetic order, or give one to a crystal that really has none."], "structure": {"cell": {"a": 5.922, "b": 5.934, "c": 8.411}, "sites": [["Zn", "4e", 0, 0.25, 0.6242], ["Fe", "4a", 0, 0, 0], ["Ga", "4c", 0.25, 0.25, 0.25], ["O", "8h", 0, 0.0244, 0.2414], ["O", "8i", 0.2315, 0.25, 0.0135]], "relaxed_in": "r²SCAN+U (U = 2.5 eV on Fe)", "starting_structure": "a calculated one from the Materials Project"}, "values": {"electronic_permittivity": 4.19, "refractive_index": 2.05, "principal_refractive_indices": [2.017, 2.046, 2.078], "birefringence": 0.061, "reflectance_below_the_gap": 0.118, "electronic_polarisability_Å3_per_formula_unit": 9.09, "electronic_permittivity_tensor": [[4.07, 0, 0], [0, 4.32, 0], [0, 0, 4.19]], "born_charges_e": [{"site": "Zn", "mean": 2.35, "tensor": [[2.44, 0, 0], [0, 2.26, 0], [0, 0, 2.35]]}, {"site": "Fe", "mean": 3.43, "tensor": [[2.74, 0, 0], [0, 4.15, 0.59], [0, 0.49, 3.39]]}, {"site": "Ga", "mean": 3.14, "tensor": [[3.41, 0, 0.74], [0, 2.84, 0], [0.79, 0, 3.18]]}, {"site": "O1", "mean": -2.19, "tensor": [[-1.96, 0, 0], [0, -2.24, 0.14], [0, 0.14, -2.38]]}, {"site": "O2", "mean": -2.27, "tensor": [[-2.34, 0, 0.1], [0, -2.39, 0], [0.1, 0, -2.08]]}]}, "ground_state": {"method": "r²SCAN+U", "program": "dft", "energy_above_hull_meV_per_atom": 7, "magnetic_order": "antiferromagnetic"}, "run_times": {"this_property": ["HSE06 single point (28 atoms, 3×3×3 k-mesh, spin-polarised): 29 s on 16 vCPUs (AMD EPYC).", "HSE06 DFPT permittivity and Born charges with their ground state (28 atoms, 3×3×3 k-mesh, further k-points of its own for the field's response, spin-polarised): 5.4 min on 32 vCPUs (AMD EPYC).", "Together these used 3.0 vCPU-hours."]}}